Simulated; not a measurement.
{"material": "amorphous Y₀.₅Zr₀.₅O₁.₂₇N₀.₃₂ on 4H-SiC", "family": "amorphous insulators on GaN and silicon carbide", "design": {"channel": "4H-SiC", "host": "Y", "guest": "Zr", "share": 0.5, "nitrogen": 0.2}, "what": "one periodic stack of amorphous Y₀.₅Zr₀.₅O₁.₂₇N₀.₃₂ and 4H-SiC(0001), with two interfaces", "formula": "Y18Zr18C120H24N14O54Si120", "method": "Quenched from the melt with the learned potential PET-MAD, and partly relaxed in r²SCAN with the channel's inner planes held. The barriers use this stack's line-up, HSE06 edges for the channel, and dielectric-dependent PBE0 edges for the vibrating glass. The channel is two mirrored halves, whose backs are capped with hydrogen and face each other across a gap.", "check_against_measurements": {"summary": "Barriers for holes were compared with 18 photoemission values from three groups, mostly of simple oxides on GaN. A change of insulator within one group's values was 0.63 eV off, against 1.03 eV for predicting no change, but among the metal oxides alone it was hardly better than predicting no change. Barriers for electrons failed the same check (1.6 eV off, no better than no change), and oxynitrides, the interface's own dipole and the other properties are unchecked.", "properties": {"barrier for holes": {"bar": "missed, with an error in a change of 0.63 eV, where 0.5 was allowed and predicting no change gives 1.03", "least_change_taken_as_resolved": "0.65 eV"}}, "failed": {"barrier for electrons": "an error in a change of 1.63 eV, against a bar of 0.50 and 1.60 for predicting no change"}}, "known_limit": "Against 12 measured cases on GaN and SiC, ten of this method's conduction edges were within about 0.8 eV, as often high as low. MgO's was about 3 eV too low, and that of an oxide of Al and Ti 1.5 eV too high. So a change in the barrier for electrons between insulators was no better than predicting none.", "caveats": ["By our own rule, a cell is partly crystallised if its cations' strongest Bragg peak is over half a perfect crystal's. Glassy ones have 0.15 to 0.4 of it, and some lie between.", "The hybrid's gaps of these glasses can miss those of real films by about 2 eV either way. Silica's is 9.9 eV against a measured 8.9 (Afanas'ev and Stesmans, 2000), and MgO's barriers on GaN are 2.3 eV for holes and 0.1 for electrons, against a measured 1.2 and 2.8 (Supardan and colleagues, 2019)."], "quench_ps": 13.8, "partly_crystallised": false, "strongest_bragg_peak_of_the_cations": 0.495, "barriers_ev": {"electrons": -0.511, "holes": 1.876}, "r2scan_gap_at_one_k_point_ev": 1.674, "largest_force_left_ev_angstrom": 0.128, "structure_from_learned_potential": {"lattice_angstrom": [[9.228, 5.328, 0.0], [-9.228, 5.328, 0.0], [0.0, 0.0, 44.71]], "sites_fractional": [["Si", 0.9986, 0.4961, 0.6161], ["Si", 0.1659, 0.8363, 0.6148], ["Si", 0.9983, 0.0021, 0.6121], ["Si", 0.1623, 0.3332, 0.6122], ["Si", 0.3366, 0.6694, 0.6137], ["Si", 0.3309, 0.1711, 0.6117], ["Si", 0.4991, 0.5012, 0.6125], ["Si", 0.6658, 0.8384, 0.613], ["Si", 0.4978, 0.0028, 0.6111], ["Si", 0.6623, 0.3315, 0.6126], ["Si", 0.832, 0.6687, 0.614], ["Si", 0.8305, 0.1656, 0.6129], ["C", 0.1652, 0.6664, 0.6008], ["C", 0.3308, 0.0027, 0.599], ["C", 0.1648, 0.1687, 0.5983], ["C", 0.3309, 0.5002, 0.599], ["C", 0.4987, 0.836, 0.5984], ["C", 0.4991, 0.3345, 0.5981], ["C", 0.6661, 0.6695, 0.5992], ["C", 0.8325, 0.002, 0.5984], ["C", 0.6661, 0.1678, 0.5984], ["C", 0.8325, 0.4997, 0.6007], ["C", 0.999, 0.8341, 0.5991], ["C", 0.9967, 0.3327, 0.5991], ["Si", 0.1659, 0.6663, 0.5578], ["Si", 0.3324, 0.0, 0.5566], ["Si", 0.1663, 0.1671, 0.5563], ["Si", 0.3327, 0.5002, 0.5568], ["Si", 0.4995, 0.8334, 0.5565], ["Si", 0.5001, 0.3336, 0.5563], ["Si", 0.667, 0.6674, 0.557], ["Si", 0.8332, 0.0002, 0.5565], ["Si", 0.6669, 0.167, 0.5563], ["Si", 0.8336, 0.5003, 0.5575], ["Si", 0.9997, 0.833, 0.557], ["Si", 0.9994, 0.3336, 0.5568], ["C", 0.1667, 0.5, 0.5427], ["C", 0.3333, 0.8333, 0.5427], ["C", 0.1667, 1.0, 0.5427], ["C", 0.3333, 0.3333, 0.5427], ["C", 0.5, 0.6667, 0.5427], ["C", 0.5, 0.1667, 0.5427], ["C", 0.6667, 0.5, 0.5427], ["C", 0.8333, 0.8333, 0.5427], ["C", 0.6667, 1.0, 0.5427], ["C", 0.8333, 0.3333, 0.5427], ["C", 0.0, 0.6667, 0.5427], ["C", 0.0, 0.1667, 0.5427], ["Si", 0.1667, 0.5, 0.5003], ["Si", 0.3333, 0.8333, 0.5003], ["Si", 0.1667, 1.0, 0.5003], ["Si", 0.3333, 0.3333, 0.5003], ["Si", 0.5, 0.6667, 0.5003], ["Si", 0.5, 0.1667, 0.5003], ["Si", 0.6667, 0.5, 0.5003], ["Si", 0.8333, 0.8333, 0.5003], ["Si", 0.6667, 1.0, 0.5003], ["Si", 0.8333, 0.3333, 0.5003], ["Si", 0.0, 0.6667, 0.5003], ["Si", 0.0, 0.1667, 0.5003], ["C", 0.1667, 0.6667, 0.4862], ["C", 0.3333, 0.0, 0.4862], ["C", 0.1667, 0.1667, 0.4862], ["C", 0.3333, 0.5, 0.4862], ["C", 0.5, 0.8333, 0.4862], ["C", 0.5, 0.3333, 0.4862], ["C", 0.6667, 0.6667, 0.4862], ["C", 0.8333, 0.0, 0.4862], ["C", 0.6667, 0.1667, 0.4862], ["C", 0.8333, 0.5, 0.4862], ["C", 0.0, 0.8333, 0.4862], ["C", 0.0, 0.3333, 0.4862], ["Si", 0.1667, 0.6667, 0.444], ["Si", 0.3333, 0.0, 0.444], ["Si", 0.1667, 0.1667, 0.444], ["Si", 0.3333, 0.5, 0.444], ["Si", 0.5, 0.8333, 0.444], ["Si", 0.5, 0.3333, 0.444], ["Si", 0.6667, 0.6667, 0.444], ["Si", 0.8333, 0.0, 0.444], ["Si", 0.6667, 0.1667, 0.444], ["Si", 0.8333, 0.5, 0.444], ["Si", 0.0, 0.8333, 0.444], ["Si", 0.0, 0.3333, 0.444], ["C", 1.0, 0.5, 0.43], ["C", 0.1667, 0.8333, 0.43], ["C", 0.0, 0.0, 0.43], ["C", 0.1667, 0.3333, 0.43], ["C", 0.3333, 0.6667, 0.43], ["C", 0.3333, 0.1667, 0.43], ["C", 0.5, 0.5, 0.43], ["C", 0.6667, 0.8333, 0.43], ["C", 0.5, 1.0, 0.43], ["C", 0.6667, 0.3333, 0.43], ["C", 0.8333, 0.6667, 0.43], ["C", 0.8333, 0.1667, 0.43], ["Si", 1.0, 0.5, 0.3877], ["Si", 0.1667, 0.8333, 0.3877], ["Si", 0.0, 0.0, 0.3877], ["Si", 0.1667, 0.3333, 0.3877], ["Si", 0.3333, 0.6667, 0.3877], ["Si", 0.3333, 0.1667, 0.3877], ["Si", 0.5, 0.5, 0.3877], ["Si", 0.6667, 0.8333, 0.3877], ["Si", 0.5, 1.0, 0.3877], ["Si", 0.6667, 0.3333, 0.3877], ["Si", 0.8333, 0.6667, 0.3877], ["Si", 0.8333, 0.1667, 0.3877], ["C", 0.1667, 0.6667, 0.3736], ["C", 0.3333, 0.0, 0.3736], ["C", 0.1667, 0.1667, 0.3736], ["C", 0.3333, 0.5, 0.3736], ["C", 0.5, 0.8333, 0.3736], ["C", 0.5, 0.3333, 0.3736], ["C", 0.6667, 0.6667, 0.3736], ["C", 0.8333, 0.0, 0.3736], ["C", 0.6667, 0.1667, 0.3736], ["C", 0.8333, 0.5, 0.3736], ["C", 0.0, 0.8333, 0.3736], ["C", 0.0, 0.3333, 0.3736], ["H", 0.1667, 0.6667, 0.3496], ["H", 0.3333, 0.0, 0.3496], ["H", 0.1667, 0.1667, 0.3496], ["H", 0.3333, 0.5, 0.3496], ["H", 0.5, 0.8333, 0.3496], ["H", 0.5, 0.3333, 0.3496], ["H", 0.6667, 0.6667, 0.3496], ["H", 0.8333, 0.0, 0.3496], ["H", 0.6667, 0.1667, 0.3496], ["H", 0.8333, 0.5, 0.3496], ["H", 0.0, 0.8333, 0.3496], ["H", 0.0, 0.3333, 0.3496], ["Si", 0.9998, 0.5027, 0.0021], ["Si", 0.169, 0.8354, 0.9981], ["Si", 0.0019, 0.0048, 0.9986], ["Si", 0.1694, 0.3387, 0.9975], ["Si", 0.3376, 0.6711, 0.0022], ["Si", 0.3371, 0.1699, 0.9992], ["Si", 0.5018, 0.503, 0.9983], ["Si", 0.6716, 0.8355, 0.9997], ["Si", 0.5018, 0.9968, 0.002], ["Si", 0.6677, 0.336, 0.0001], ["Si", 0.8352, 0.6646, 0.9984], ["Si", 0.833, 0.1702, 0.9981], ["C", 0.1676, 0.6696, 0.0145], ["C", 0.3348, 0.0011, 0.0134], ["C", 0.1692, 0.1707, 0.0125], ["C", 0.3347, 0.5012, 0.0138], ["C", 0.5057, 0.8345, 0.0156], ["C", 0.5019, 0.3362, 0.0137], ["C", 0.6702, 0.6681, 0.0128], ["C", 0.8356, 0.0043, 0.0131], ["C", 0.6672, 0.1686, 0.0137], ["C", 0.8329, 0.5005, 0.0146], ["C", 0.0009, 0.8354, 0.0124], ["C", 0.0012, 0.3348, 0.0133], ["Si", 0.1666, 0.6674, 0.0565], ["Si", 0.333, 0.0001, 0.056], ["Si", 0.1671, 0.1676, 0.0555], ["Si", 0.3333, 0.4994, 0.056], ["Si", 0.5014, 0.8334, 0.057], ["Si", 0.5002, 0.3339, 0.056], ["Si", 0.6673, 0.6669, 0.0556], ["Si", 0.8338, 0.0008, 0.0558], ["Si", 0.667, 0.1672, 0.0562], ["Si", 0.8329, 0.5002, 0.0566], ["Si", 1.0, 0.8338, 0.0554], ["Si", 0.0005, 0.3332, 0.0559], ["C", 0.1667, 0.5, 0.0703], ["C", 0.3333, 0.8333, 0.0703], ["C", 0.1667, 1.0, 0.0703], ["C", 0.3333, 0.3333, 0.0703], ["C", 0.5, 0.6667, 0.0703], ["C", 0.5, 0.1667, 0.0703], ["C", 0.6667, 0.5, 0.0703], ["C", 0.8333, 0.8333, 0.0703], ["C", 0.6667, 1.0, 0.0703], ["C", 0.8333, 0.3333, 0.0703], ["C", 0.0, 0.6667, 0.0703], ["C", 0.0, 0.1667, 0.0703], ["Si", 0.1667, 0.5, 0.1126], ["Si", 0.3333, 0.8333, 0.1126], ["Si", 0.1667, 1.0, 0.1126], ["Si", 0.3333, 0.3333, 0.1126], ["Si", 0.5, 0.6667, 0.1126], ["Si", 0.5, 0.1667, 0.1126], ["Si", 0.6667, 0.5, 0.1126], ["Si", 0.8333, 0.8333, 0.1126], ["Si", 0.6667, 1.0, 0.1126], ["Si", 0.8333, 0.3333, 0.1126], ["Si", 0.0, 0.6667, 0.1126], ["Si", 0.0, 0.1667, 0.1126], ["C", 0.1667, 0.6667, 0.1267], ["C", 0.3333, 0.0, 0.1267], ["C", 0.1667, 0.1667, 0.1267], ["C", 0.3333, 0.5, 0.1267], ["C", 0.5, 0.8333, 0.1267], ["C", 0.5, 0.3333, 0.1267], ["C", 0.6667, 0.6667, 0.1267], ["C", 0.8333, 0.0, 0.1267], ["C", 0.6667, 0.1667, 0.1267], ["C", 0.8333, 0.5, 0.1267], ["C", 0.0, 0.8333, 0.1267], ["C", 0.0, 0.3333, 0.1267], ["Si", 0.1667, 0.6667, 0.169], ["Si", 0.3333, 0.0, 0.169], ["Si", 0.1667, 0.1667, 0.169], ["Si", 0.3333, 0.5, 0.169], ["Si", 0.5, 0.8333, 0.169], ["Si", 0.5, 0.3333, 0.169], ["Si", 0.6667, 0.6667, 0.169], ["Si", 0.8333, 0.0, 0.169], ["Si", 0.6667, 0.1667, 0.169], ["Si", 0.8333, 0.5, 0.169], ["Si", 0.0, 0.8333, 0.169], ["Si", 0.0, 0.3333, 0.169], ["C", 1.0, 0.5, 0.1829], ["C", 0.1667, 0.8333, 0.1829], ["C", 0.0, 0.0, 0.1829], ["C", 0.1667, 0.3333, 0.1829], ["C", 0.3333, 0.6667, 0.1829], ["C", 0.3333, 0.1667, 0.1829], ["C", 0.5, 0.5, 0.1829], ["C", 0.6667, 0.8333, 0.1829], ["C", 0.5, 1.0, 0.1829], ["C", 0.6667, 0.3333, 0.1829], ["C", 0.8333, 0.6667, 0.1829], ["C", 0.8333, 0.1667, 0.1829], ["Si", 1.0, 0.5, 0.2253], ["Si", 0.1667, 0.8333, 0.2253], ["Si", 0.0, 0.0, 0.2253], ["Si", 0.1667, 0.3333, 0.2253], ["Si", 0.3333, 0.6667, 0.2253], ["Si", 0.3333, 0.1667, 0.2253], ["Si", 0.5, 0.5, 0.2253], ["Si", 0.6667, 0.8333, 0.2253], ["Si", 0.5, 1.0, 0.2253], ["Si", 0.6667, 0.3333, 0.2253], ["Si", 0.8333, 0.6667, 0.2253], ["Si", 0.8333, 0.1667, 0.2253], ["C", 0.1667, 0.6667, 0.2394], ["C", 0.3333, 0.0, 0.2394], ["C", 0.1667, 0.1667, 0.2394], ["C", 0.3333, 0.5, 0.2394], ["C", 0.5, 0.8333, 0.2394], ["C", 0.5, 0.3333, 0.2394], ["C", 0.6667, 0.6667, 0.2394], ["C", 0.8333, 0.0, 0.2394], ["C", 0.6667, 0.1667, 0.2394], ["C", 0.8333, 0.5, 0.2394], ["C", 0.0, 0.8333, 0.2394], ["C", 0.0, 0.3333, 0.2394], ["H", 0.1667, 0.6667, 0.2633], ["H", 0.3333, 0.0, 0.2633], ["H", 0.1667, 0.1667, 0.2633], ["H", 0.3333, 0.5, 0.2633], ["H", 0.5, 0.8333, 0.2633], ["H", 0.5, 0.3333, 0.2633], ["H", 0.6667, 0.6667, 0.2633], ["H", 0.8333, 0.0, 0.2633], ["H", 0.6667, 0.1667, 0.2633], ["H", 0.8333, 0.5, 0.2633], ["H", 0.0, 0.8333, 0.2633], ["H", 0.0, 0.3333, 0.2633], ["Zr", 0.3312, 0.3679, 0.6762], ["O", 0.7547, 0.1189, 0.7065], ["Zr", 0.7338, 0.2447, 0.7417], ["N", 0.5302, 0.9807, 0.905], ["O", 0.067, 0.7335, 0.7684], ["Y", 0.7224, 0.4237, 0.8009], ["Y", 0.1684, 0.4611, 0.8711], ["N", 0.3432, 0.6871, 0.9643], ["N", 0.8339, 0.675, 0.653], ["O", 0.9721, 0.9859, 0.9003], ["Y", 0.646, 0.6831, 0.6788], ["Zr", 0.9019, 0.2195, 0.8028], ["O", 0.8782, 0.3782, 0.7769], ["O", 0.831, 0.176, 0.9616], ["Y", 0.3601, 0.3459, 0.93], ["Y", 0.1867, 0.6747, 0.677], ["O", 0.0083, 0.1319, 0.7086], ["O", 0.169, 0.2817, 0.8953], ["N", 0.0509, 0.2068, 0.7754], ["O", 0.709, 0.2269, 0.8278], ["N", 0.5534, 0.2217, 0.7705], ["Zr", 0.5076, 0.8224, 0.9384], ["Y", 0.0039, 0.8369, 0.9339], ["Y", 0.2845, 0.9107, 0.7434], ["O", 0.3472, 0.2229, 0.7073], ["O", 0.5816, 0.8122, 0.7135], ["Y", 0.3914, 0.6031, 0.7368], ["N", 0.1676, 0.3499, 0.9579], ["O", 0.1432, 0.8675, 0.8898], ["O", 0.9955, 0.5077, 0.9645], ["Zr", 0.2524, 0.3702, 0.8042], ["O", 0.8469, 0.818, 0.7096], ["Zr", 0.6561, 0.1336, 0.8743], ["Y", 0.9712, 0.6927, 0.8614], ["O", 0.3753, 0.1662, 0.9007], ["N", 0.7297, 0.5246, 0.7547], ["O", 0.6747, 0.3398, 0.9626], ["O", 0.7363, 0.5634, 0.8378], ["N", 0.6621, 0.8583, 0.6507], ["Zr", 0.471, 0.1637, 0.6779], ["O", 0.4385, 0.9991, 0.7046], ["O", 0.0703, 0.363, 0.8281], ["O", 0.9228, 0.3889, 0.7147], ["Zr", 0.1747, 0.213, 0.7393], ["O", 0.3322, 0.1873, 0.6491], ["O", 0.6703, 0.8393, 0.9624], ["O", 0.4997, 0.0204, 0.6483], ["Zr", 0.8436, 0.9497, 0.8643], ["O", 0.2075, 0.4153, 0.7086], ["Y", 0.0393, 0.0012, 0.7992], ["O", 0.6283, 0.3046, 0.7077], ["O", 0.0017, 0.6893, 0.707], ["N", 0.3596, 0.3817, 0.7633], ["Zr", 0.5636, 0.5791, 0.8577], ["Zr", 0.5234, 0.3732, 0.7408], ["O", 0.9874, 0.8919, 0.8437], ["Y", 0.3255, 0.7108, 0.8148], ["O", 0.1512, 0.3218, 0.6499], ["Zr", 0.8952, 0.7245, 0.7457], ["O", 0.6967, 0.2942, 0.9027], ["O", 0.2601, 0.7022, 0.7244], ["O", 0.6525, 0.7853, 0.8703], ["O", 0.4961, 0.4771, 0.8931], ["O", 0.1622, 0.6657, 0.8487], ["O", 0.2436, 0.5558, 0.7782], ["Zr", 0.9983, 0.8507, 0.6736], ["Zr", 0.6018, 0.9562, 0.6798], ["O", 0.8323, 0.1239, 0.8812], ["O", 0.3515, 0.6771, 0.6502], ["O", 0.3496, 0.1766, 0.9626], ["O", 0.4992, 0.5111, 0.7099], ["Y", 0.3246, 0.8419, 0.8813], ["N", 0.7168, 0.0831, 0.7709], ["N", 0.38, 0.5426, 0.8342], ["O", 0.4724, 0.9519, 0.8408], ["O", 0.8429, 0.6486, 0.9617], ["O", 0.0017, 0.0068, 0.6485], ["O", 0.5052, 0.9821, 0.9651], ["O", 0.6473, 0.3161, 0.6497], ["Y", 0.8035, 0.9743, 0.7369], ["O", 0.2235, 0.1872, 0.8259], ["N", 0.9964, 0.475, 0.655], ["O", 0.8545, 0.856, 0.7705], ["Y", 0.9734, 0.1629, 0.9296], ["O", 0.3175, 0.6534, 0.905], ["Zr", 0.837, 0.4663, 0.9309], ["Y", 0.1919, 0.0998, 0.8741], ["Y", 0.8217, 0.482, 0.6803], ["O", 0.1629, 0.0264, 0.7536], ["O", 0.8628, 0.0355, 0.8232], ["Y", 0.0672, 0.5432, 0.7502], ["O", 0.3945, 0.8788, 0.7799], ["O", 0.4986, 0.5, 0.9624], ["O", 0.1676, 0.8365, 0.9616], ["O", 0.8714, 0.6292, 0.9043], ["O", 0.0096, 0.4535, 0.9076], ["O", 0.8263, 0.1635, 0.65], ["N", 0.167, 0.8456, 0.6531], ["Y", 0.5097, 0.1462, 0.9355], ["Zr", 0.1743, 0.5322, 0.9416], ["N", 0.4925, 0.4932, 0.6503], ["Zr", 0.5548, 0.0648, 0.7979], ["Zr", 0.9747, 0.2751, 0.6825], ["O", 0.0, 0.0107, 0.9615]]}, "structure_after_r2scan": {"lattice_angstrom": [[9.228, 5.328, 0.0], [-9.228, 5.328, 0.0], [0.0, 0.0, 44.71]], "sites_fractional": [["Si", 0.9991, 0.4936, 0.6161], ["Si", 0.1657, 0.8355, 0.6151], ["Si", 0.9983, 0.0003, 0.6123], ["Si", 0.1628, 0.3314, 0.612], ["Si", 0.3386, 0.671, 0.6142], ["Si", 0.3315, 0.1687, 0.6113], ["Si", 0.4971, 0.4983, 0.6124], ["Si", 0.6668, 0.8367, 0.6136], ["Si", 0.4996, 0.0015, 0.6109], ["Si", 0.6611, 0.3288, 0.6126], ["Si", 0.8311, 0.6652, 0.6142], ["Si", 0.8322, 0.1651, 0.6122], ["C", 0.1662, 0.666, 0.6014], ["C", 0.3317, 0.0009, 0.5991], ["C", 0.1652, 0.1669, 0.5984], ["C", 0.3305, 0.5004, 0.5993], ["C", 0.5002, 0.8352, 0.5985], ["C", 0.4987, 0.3328, 0.598], ["C", 0.6656, 0.6673, 0.5995], ["C", 0.833, 0.0003, 0.5985], ["C", 0.6667, 0.1666, 0.5983], ["C", 0.8322, 0.4973, 0.6008], ["C", 0.9985, 0.8324, 0.5993], ["C", 0.9983, 0.3319, 0.5988], ["Si", 0.1662, 0.6662, 0.5579], ["Si", 0.3324, 0.9996, 0.5566], ["Si", 0.1663, 0.1666, 0.5563], ["Si", 0.3325, 0.5003, 0.5568], ["Si", 0.4999, 0.8333, 0.5565], ["Si", 0.5, 0.3333, 0.5562], ["Si", 0.6668, 0.667, 0.5571], ["Si", 0.833, 0.9997, 0.5565], ["Si", 0.667, 0.1668, 0.5563], ["Si", 0.8335, 0.4996, 0.5575], ["Si", 0.9995, 0.8327, 0.557], ["Si", 0.9998, 0.3335, 0.5566], ["C", 0.1667, 0.5, 0.5427], ["C", 0.3333, 0.8333, 0.5427], ["C", 0.1667, 1.0, 0.5427], ["C", 0.3333, 0.3333, 0.5427], ["C", 0.5, 0.6667, 0.5427], ["C", 0.5, 0.1667, 0.5427], ["C", 0.6667, 0.5, 0.5427], ["C", 0.8333, 0.8333, 0.5427], ["C", 0.6667, 1.0, 0.5427], ["C", 0.8333, 0.3333, 0.5427], ["C", 0.0, 0.6667, 0.5427], ["C", 0.0, 0.1667, 0.5427], ["Si", 0.1667, 0.5, 0.5003], ["Si", 0.3333, 0.8333, 0.5003], ["Si", 0.1667, 1.0, 0.5003], ["Si", 0.3333, 0.3333, 0.5003], ["Si", 0.5, 0.6667, 0.5003], ["Si", 0.5, 0.1667, 0.5003], ["Si", 0.6667, 0.5, 0.5003], ["Si", 0.8333, 0.8333, 0.5003], ["Si", 0.6667, 1.0, 0.5003], ["Si", 0.8333, 0.3333, 0.5003], ["Si", 0.0, 0.6667, 0.5003], ["Si", 0.0, 0.1667, 0.5003], ["C", 0.1667, 0.6667, 0.4862], ["C", 0.3333, 0.0, 0.4862], ["C", 0.1667, 0.1667, 0.4862], ["C", 0.3333, 0.5, 0.4862], ["C", 0.5, 0.8333, 0.4862], ["C", 0.5, 0.3333, 0.4862], ["C", 0.6667, 0.6667, 0.4862], ["C", 0.8333, 0.0, 0.4862], ["C", 0.6667, 0.1667, 0.4862], ["C", 0.8333, 0.5, 0.4862], ["C", 0.0, 0.8333, 0.4862], ["C", 0.0, 0.3333, 0.4862], ["Si", 0.1667, 0.6667, 0.444], ["Si", 0.3333, 0.0, 0.444], ["Si", 0.1667, 0.1667, 0.444], ["Si", 0.3333, 0.5, 0.444], ["Si", 0.5, 0.8333, 0.444], ["Si", 0.5, 0.3333, 0.444], ["Si", 0.6667, 0.6667, 0.444], ["Si", 0.8333, 0.0, 0.444], ["Si", 0.6667, 0.1667, 0.444], ["Si", 0.8333, 0.5, 0.444], ["Si", 0.0, 0.8333, 0.444], ["Si", 0.0, 0.3333, 0.444], ["C", 1.0, 0.5, 0.43], ["C", 0.1667, 0.8333, 0.43], ["C", 0.0, 0.0, 0.43], ["C", 0.1667, 0.3333, 0.43], ["C", 0.3333, 0.6667, 0.43], ["C", 0.3333, 0.1667, 0.43], ["C", 0.5, 0.5, 0.43], ["C", 0.6667, 0.8333, 0.43], ["C", 0.5, 1.0, 0.43], ["C", 0.6667, 0.3333, 0.43], ["C", 0.8333, 0.6667, 0.43], ["C", 0.8333, 0.1667, 0.43], ["Si", 1.0, 0.5, 0.3877], ["Si", 0.1667, 0.8333, 0.3877], ["Si", 0.0, 0.0, 0.3877], ["Si", 0.1667, 0.3333, 0.3877], ["Si", 0.3333, 0.6667, 0.3877], ["Si", 0.3333, 0.1667, 0.3877], ["Si", 0.5, 0.5, 0.3877], ["Si", 0.6667, 0.8333, 0.3877], ["Si", 0.5, 1.0, 0.3877], ["Si", 0.6667, 0.3333, 0.3877], ["Si", 0.8333, 0.6667, 0.3877], ["Si", 0.8333, 0.1667, 0.3877], ["C", 0.1667, 0.6667, 0.3736], ["C", 0.3333, 0.0, 0.3736], ["C", 0.1667, 0.1667, 0.3736], ["C", 0.3333, 0.5, 0.3736], ["C", 0.5, 0.8333, 0.3736], ["C", 0.5, 0.3333, 0.3736], ["C", 0.6667, 0.6667, 0.3736], ["C", 0.8333, 0.0, 0.3736], ["C", 0.6667, 0.1667, 0.3736], ["C", 0.8333, 0.5, 0.3736], ["C", 0.0, 0.8333, 0.3736], ["C", 0.0, 0.3333, 0.3736], ["H", 0.1667, 0.6667, 0.3496], ["H", 0.3333, 0.0, 0.3496], ["H", 0.1667, 0.1667, 0.3496], ["H", 0.3333, 0.5, 0.3496], ["H", 0.5, 0.8333, 0.3496], ["H", 0.5, 0.3333, 0.3496], ["H", 0.6667, 0.6667, 0.3496], ["H", 0.8333, 0.0, 0.3496], ["H", 0.6667, 0.1667, 0.3496], ["H", 0.8333, 0.5, 0.3496], ["H", 0.0, 0.8333, 0.3496], ["H", 0.0, 0.3333, 0.3496], ["Si", 0.9991, 0.5002, 0.0022], ["Si", 0.1685, 0.8338, 0.9987], ["Si", 0.0008, 0.0013, 0.999], ["Si", 0.1682, 0.3353, 0.998], ["Si", 0.3356, 0.6678, 0.0023], ["Si", 0.3368, 0.168, 0.9997], ["Si", 0.5006, 0.5008, 0.9987], ["Si", 0.6704, 0.8332, 1.0], ["Si", 0.5004, 0.9946, 0.0021], ["Si", 0.6665, 0.3334, 0.0004], ["Si", 0.8344, 0.6623, 0.9988], ["Si", 0.8325, 0.1677, 0.9985], ["C", 0.1665, 0.6675, 0.0145], ["C", 0.3344, 0.9995, 0.0137], ["C", 0.1683, 0.1677, 0.0127], ["C", 0.3338, 0.499, 0.014], ["C", 0.5041, 0.8321, 0.0156], ["C", 0.5016, 0.3347, 0.0139], ["C", 0.6693, 0.6661, 0.0129], ["C", 0.8349, 0.0019, 0.0133], ["C", 0.6663, 0.1662, 0.0137], ["C", 0.8324, 0.4981, 0.0146], ["C", 0.0002, 0.8332, 0.0128], ["C", 0.0004, 0.3329, 0.0135], ["Si", 0.1664, 0.667, 0.0565], ["Si", 0.333, 0.9998, 0.0561], ["Si", 0.1669, 0.1672, 0.0556], ["Si", 0.3331, 0.4991, 0.0561], ["Si", 0.501, 0.8329, 0.0571], ["Si", 0.5002, 0.3337, 0.056], ["Si", 0.6672, 0.6665, 0.0557], ["Si", 0.8336, 0.0003, 0.0558], ["Si", 0.6668, 0.1667, 0.0562], ["Si", 0.8327, 0.4996, 0.0566], ["Si", 0.9997, 0.8333, 0.0556], ["Si", 0.0003, 0.3328, 0.056], ["C", 0.1667, 0.5, 0.0703], ["C", 0.3333, 0.8333, 0.0703], ["C", 0.1667, 1.0, 0.0703], ["C", 0.3333, 0.3333, 0.0703], ["C", 0.5, 0.6667, 0.0703], ["C", 0.5, 0.1667, 0.0703], ["C", 0.6667, 0.5, 0.0703], ["C", 0.8333, 0.8333, 0.0703], ["C", 0.6667, 1.0, 0.0703], ["C", 0.8333, 0.3333, 0.0703], ["C", 0.0, 0.6667, 0.0703], ["C", 0.0, 0.1667, 0.0703], ["Si", 0.1667, 0.5, 0.1126], ["Si", 0.3333, 0.8333, 0.1126], ["Si", 0.1667, 1.0, 0.1126], ["Si", 0.3333, 0.3333, 0.1126], ["Si", 0.5, 0.6667, 0.1126], ["Si", 0.5, 0.1667, 0.1126], ["Si", 0.6667, 0.5, 0.1126], ["Si", 0.8333, 0.8333, 0.1126], ["Si", 0.6667, 1.0, 0.1126], ["Si", 0.8333, 0.3333, 0.1126], ["Si", 0.0, 0.6667, 0.1126], ["Si", 0.0, 0.1667, 0.1126], ["C", 0.1667, 0.6667, 0.1267], ["C", 0.3333, 0.0, 0.1267], ["C", 0.1667, 0.1667, 0.1267], ["C", 0.3333, 0.5, 0.1267], ["C", 0.5, 0.8333, 0.1267], ["C", 0.5, 0.3333, 0.1267], ["C", 0.6667, 0.6667, 0.1267], ["C", 0.8333, 0.0, 0.1267], ["C", 0.6667, 0.1667, 0.1267], ["C", 0.8333, 0.5, 0.1267], ["C", 0.0, 0.8333, 0.1267], ["C", 0.0, 0.3333, 0.1267], ["Si", 0.1667, 0.6667, 0.169], ["Si", 0.3333, 0.0, 0.169], ["Si", 0.1667, 0.1667, 0.169], ["Si", 0.3333, 0.5, 0.169], ["Si", 0.5, 0.8333, 0.169], ["Si", 0.5, 0.3333, 0.169], ["Si", 0.6667, 0.6667, 0.169], ["Si", 0.8333, 0.0, 0.169], ["Si", 0.6667, 0.1667, 0.169], ["Si", 0.8333, 0.5, 0.169], ["Si", 0.0, 0.8333, 0.169], ["Si", 0.0, 0.3333, 0.169], ["C", 1.0, 0.5, 0.1829], ["C", 0.1667, 0.8333, 0.1829], ["C", 0.0, 0.0, 0.1829], ["C", 0.1667, 0.3333, 0.1829], ["C", 0.3333, 0.6667, 0.1829], ["C", 0.3333, 0.1667, 0.1829], ["C", 0.5, 0.5, 0.1829], ["C", 0.6667, 0.8333, 0.1829], ["C", 0.5, 1.0, 0.1829], ["C", 0.6667, 0.3333, 0.1829], ["C", 0.8333, 0.6667, 0.1829], ["C", 0.8333, 0.1667, 0.1829], ["Si", 1.0, 0.5, 0.2253], ["Si", 0.1667, 0.8333, 0.2253], ["Si", 0.0, 0.0, 0.2253], ["Si", 0.1667, 0.3333, 0.2253], ["Si", 0.3333, 0.6667, 0.2253], ["Si", 0.3333, 0.1667, 0.2253], ["Si", 0.5, 0.5, 0.2253], ["Si", 0.6667, 0.8333, 0.2253], ["Si", 0.5, 1.0, 0.2253], ["Si", 0.6667, 0.3333, 0.2253], ["Si", 0.8333, 0.6667, 0.2253], ["Si", 0.8333, 0.1667, 0.2253], ["C", 0.1667, 0.6667, 0.2394], ["C", 0.3333, 0.0, 0.2394], ["C", 0.1667, 0.1667, 0.2394], ["C", 0.3333, 0.5, 0.2394], ["C", 0.5, 0.8333, 0.2394], ["C", 0.5, 0.3333, 0.2394], ["C", 0.6667, 0.6667, 0.2394], ["C", 0.8333, 0.0, 0.2394], ["C", 0.6667, 0.1667, 0.2394], ["C", 0.8333, 0.5, 0.2394], ["C", 0.0, 0.8333, 0.2394], ["C", 0.0, 0.3333, 0.2394], ["H", 0.1667, 0.6667, 0.2633], ["H", 0.3333, 0.0, 0.2633], ["H", 0.1667, 0.1667, 0.2633], ["H", 0.3333, 0.5, 0.2633], ["H", 0.5, 0.8333, 0.2633], ["H", 0.5, 0.3333, 0.2633], ["H", 0.6667, 0.6667, 0.2633], ["H", 0.8333, 0.0, 0.2633], ["H", 0.6667, 0.1667, 0.2633], ["H", 0.8333, 0.5, 0.2633], ["H", 0.0, 0.8333, 0.2633], ["H", 0.0, 0.3333, 0.2633], ["Zr", 0.329, 0.3526, 0.6759], ["O", 0.7304, 0.0869, 0.7062], ["Zr", 0.7272, 0.2223, 0.7407], ["N", 0.5264, 0.9706, 0.9048], ["O", 0.0581, 0.7098, 0.7695], ["Y", 0.7211, 0.4064, 0.8003], ["Y", 0.1636, 0.4455, 0.8709], ["N", 0.3375, 0.6791, 0.9643], ["N", 0.8314, 0.6662, 0.6533], ["O", 0.9714, 0.9752, 0.9007], ["Y", 0.6416, 0.6671, 0.6784], ["Zr", 0.8976, 0.2014, 0.8023], ["O", 0.874, 0.3577, 0.7761], ["O", 0.8314, 0.1729, 0.962], ["Y", 0.3591, 0.341, 0.9306], ["Y", 0.1826, 0.6713, 0.6768], ["O", 0.9952, 0.1129, 0.7091], ["O", 0.1663, 0.2707, 0.896], ["N", 0.0472, 0.1875, 0.7755], ["O", 0.7053, 0.2094, 0.8274], ["N", 0.5517, 0.2067, 0.7705], ["Zr", 0.5037, 0.8153, 0.939], ["Y", 0.0045, 0.8291, 0.9342], ["Y", 0.2708, 0.8857, 0.7428], ["O", 0.3406, 0.2034, 0.7072], ["O", 0.5685, 0.7839, 0.7143], ["Y", 0.3813, 0.577, 0.7368], ["N", 0.1651, 0.3434, 0.9585], ["O", 0.1439, 0.8549, 0.8896], ["O", 0.9964, 0.504, 0.9645], ["Zr", 0.2462, 0.3519, 0.8038], ["O", 0.8399, 0.7987, 0.7099], ["Zr", 0.6563, 0.1242, 0.8748], ["Y", 0.9672, 0.6773, 0.8619], ["O", 0.3703, 0.1591, 0.9017], ["N", 0.7258, 0.5065, 0.7546], ["O", 0.6723, 0.3347, 0.9627], ["O", 0.731, 0.5419, 0.8381], ["N", 0.6633, 0.8509, 0.6517], ["Zr", 0.465, 0.1467, 0.6774], ["O", 0.4154, 0.9723, 0.7033], ["O", 0.0632, 0.3449, 0.828], ["O", 0.9152, 0.3664, 0.7137], ["Zr", 0.1669, 0.1923, 0.7388], ["O", 0.3321, 0.1801, 0.6489], ["O", 0.6675, 0.8356, 0.9627], ["O", 0.5018, 0.0141, 0.6482], ["Zr", 0.8423, 0.9371, 0.8646], ["O", 0.202, 0.3909, 0.7091], ["Y", 0.0326, 0.9828, 0.7994], ["O", 0.622, 0.2844, 0.7076], ["O", 0.0018, 0.6787, 0.7075], ["N", 0.3534, 0.3602, 0.7634], ["Zr", 0.5609, 0.5643, 0.8571], ["Zr", 0.5187, 0.3538, 0.7407], ["O", 0.9839, 0.8767, 0.8442], ["Y", 0.313, 0.6911, 0.8136], ["O", 0.1526, 0.3177, 0.6498], ["Zr", 0.8904, 0.7078, 0.7461], ["O", 0.6956, 0.2835, 0.9032], ["O", 0.2526, 0.6789, 0.7241], ["O", 0.6531, 0.7704, 0.8698], ["O", 0.4942, 0.4675, 0.893], ["O", 0.1555, 0.6479, 0.8487], ["O", 0.2331, 0.5324, 0.7776], ["Zr", 0.9935, 0.8448, 0.6738], ["Zr", 0.5729, 0.9192, 0.6805], ["O", 0.83, 0.111, 0.8819], ["O", 0.3588, 0.6888, 0.6511], ["O", 0.3507, 0.1744, 0.9631], ["O", 0.4963, 0.4915, 0.7096], ["Y", 0.3238, 0.8267, 0.8802], ["N", 0.7104, 0.0623, 0.7706], ["N", 0.3734, 0.5269, 0.8337], ["O", 0.4626, 0.9325, 0.8396], ["O", 0.8435, 0.646, 0.9622], ["O", 0.9998, 0.0024, 0.6489], ["O", 0.5018, 0.9764, 0.9653], ["O", 0.6429, 0.3106, 0.6496], ["Y", 0.7915, 0.9511, 0.7361], ["O", 0.22, 0.1706, 0.8259], ["N", 0.9982, 0.4727, 0.655], ["O", 0.8457, 0.8363, 0.7708], ["Y", 0.9702, 0.1532, 0.9302], ["O", 0.3141, 0.6388, 0.9046], ["Zr", 0.8355, 0.4572, 0.9315], ["Y", 0.1898, 0.0882, 0.8744], ["Y", 0.8186, 0.4686, 0.6797], ["O", 0.1497, 0.0021, 0.753], ["O", 0.8613, 0.0205, 0.8233], ["Y", 0.0584, 0.5228, 0.7492], ["O", 0.3845, 0.8628, 0.7795], ["O", 0.4956, 0.4976, 0.9626], ["O", 0.1683, 0.835, 0.9622], ["O", 0.8725, 0.6206, 0.9049], ["O", 0.0058, 0.4409, 0.9078], ["O", 0.8345, 0.1659, 0.6491], ["N", 0.1643, 0.8439, 0.6536], ["Y", 0.5064, 0.1392, 0.9356], ["Zr", 0.172, 0.5233, 0.9411], ["N", 0.4844, 0.4865, 0.6501], ["Zr", 0.5488, 0.0463, 0.7975], ["Zr", 0.9752, 0.2609, 0.6814], ["O", 0.998, 0.0033, 0.9619]]}, "definitions": "The barrier for holes is the channel's valence edge less the insulator's, and that for electrons is the insulator's conduction edge less the channel's. By our own rule, the glass's valence edge passes over one filled level for every 20 anions, which in oxides usually puts it 0.2 to 0.7 eV under the highest, and with nitrogen can put it further. Its conduction edge passes over up to as many empty levels that are spread over fewer than ten atoms.", "run_times": ["r²SCAN and HSE06 on the channel's crystal (8 atoms): 8 s on 16 vCPUs (Intel Xeon).", "melt, quench and vibrations of the glass with PET-MAD, 6 runs (99 atoms): 1,512 to 1,624 s each on 4 vCPUs (AMD EPYC).", "r²SCAN relaxation of the glass in the DFT code, 6 runs (99 atoms): 198 to 818 s each on 16 vCPUs (AMD EPYC, Intel Xeon).", "levels of the glass in the DFT code, once with HSE06 and twice with dielectric-dependent PBE0, 6 runs (99 atoms): 198 to 499 s each on 16 vCPUs (AMD EPYC, Intel Xeon).", "melt and quench of the insulator on the channel with PET-MAD, 10 runs (272 atoms): 671 to 1,394 s each on 16 vCPUs (AMD EPYC, Intel Xeon).", "r²SCAN relaxation of the stack in the DFT code, 10 runs (368 atoms): 184 to 492 s each on 16 vCPUs (AMD EPYC, Intel Xeon)."]}